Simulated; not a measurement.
{"what": "the N 1s, Ga 2p and O 1s XPS lines at a defect", "defect": "a vacancy of O", "passivant": "2 N in place of 2 O beside it", "place": "0.6 Å into the amorphous InGaZn₄O₇ from interface 1, amorphous InGaZn₄O₇ under amorphous HfO₂", "stack": "amorphous HfO₂ on amorphous InGaZn₄O₇", "series": ["XPS lines: the passivants of one O vacancy (at O142, a vacancy of O) in a stack of amorphous HfO₂ on amorphous InGaZn₄O₇, by the passivant"], "model": "The clean cell has 263 atoms and is 11.0 × 11.0 Å in the plane. It repeats 14 Å of amorphous InGaZn₄O₇ and 12 Å of amorphous HfO₂, with no vacuum. The periodic stack has 14 Å of amorphous InGaZn₄O₇ and 12 Å of amorphous HfO₂, with two abrupt interfaces and no hydrogen. Both glasses were melted and quenched together, with walls to keep their cations from mixing, on the learned potential NEP89, and then annealed on the learned potential PET-MAD, while a restraint kept the layers from polarising along the normal. This one was chosen from 10 that r²SCAN relaxed, by their energies, gaps, built-in fields and odd coordinations. r²SCAN aged it by keeping whichever of 560 local disturbances lowered it, and relaxed its atoms and its period at a fixed area. It is one model of many possible local structures.", "method": "XPS binding energies by ΔSCF in VASP 6.6.1, with plane waves to 420 eV and PAW potentials, in the screened hybrid HSE06, the meta-GGA r²SCAN and the GGA PBEsol, each self-consistent. A binding energy is the total energy with one core electron taken from one atom, less the ground state's, with the atoms held. The valence electrons relax about the hole. The hole is spherical and has no spin, and the other core electrons are frozen, so there are no multiplets, spin–orbit splittings, satellites or widths. The structures were relaxed beforehand in our DFT code's HSE06. The runs have the one k-point (¼, ¼, ¼). The electron leaves the cell, and the hole's periodic images are removed by this study's own solution of Komsa and Pasquarello's model, with the layers' calculated optical permittivities. That leaves a lone hole at its nearest interface, with the thick layer on each side going on for ever, and with any layer of under 8.5 Å between them as it is. No layer has free carriers. The defect has the lowest form that a search found near its site, from starts that were built by rule or proposed by learned potentials. It's named as it was built, and its bonds show what it became. Only a few of the added and near atoms have a hole. Most near ones were picked for a bond to an added atom or for the largest change of their potential in our DFT code, so they aren't typical. Each charge has the spin that a search for lower electronic states found in our DFT code, and keeps it with the hole. Of the charges that stayed at the defect, those given are up to three that HSE06 has lowest as the Fermi level crosses the upper half of the gap of amorphous InGaZn₄O₇, with the one at its top, and the neutral one of a bare O vacancy. None under −4 was tried, and those over +4 only for some impurities and added protons. The defect's own images are removed by that model too, with static permittivities, and its cell is lined up with the clean stack at the far atoms. The PAW files are Ga_d, Hf_sv_GW, In_d, N, O and Zn. VASP's warning from BRMIX comes once, as a charged cell's run starts from neutral atoms' densities, and is harmless there. Where mixing didn't settle, a run went on by direct minimisation, and any error from FEXCP is that first try's.", "known_errors": "Against measurements, this study's HSE06 values (r²SCAN's at metals) were off on average by 0.32 eV (28.4%) in 55 shifts of atoms at interfaces or defects (with the right sign in 50 of the 51 of 0.3 eV or more), 0.33 eV (12.1%) in 16 shifts between layers (with the right sign in 16 of the 16 of 0.3 eV or more) and 0.42 eV (42% of a typical shift of 1 eV) in 38 lines counted from another element's or from a metal's Fermi level. Our marks are 25% with nine right signs in ten for each of the first two groups, and 0.5 eV for the third. By those, the first misses. Without GeO₂'s values, whose miss led us to change Ge's PAW file, the first group was 0.29 eV (26.6%) off, and the first misses. 49 more measured values have no calculated one. A measured peak's assignment to a bonding is itself often inferred, and some were measured on another shell, as Ga's and Ge's 3d. Of the shifts in the first two groups, Ga's 6 were 0.39 eV (55%) off, too small; O's 12 were 0.50 eV (32.1%) off. As a test of the frozen core, HSE06's shifts between gas molecules were set against all-electron ΔSCF in PySCF: N 1s was, on average over 5 shifts, 0.07 eV (2%) off; Ga 2p was, on average over 2 shifts, 0.08 eV (5%) too large; O 1s was, on average over 15 shifts, 0.02 eV (1%) off. In r²SCAN, a cell of twice the area moved six shifts in three clean stacks by up to 0.04 eV (4% of a shift of 1 eV), and a 4 × 4 mesh of k-points by up to 0.01. A shift between two layers includes this model's interface dipole. Its error can only be judged from the band offsets, which have the functional's own error too. Over this study's defects the size checks average 0.02, 0.03 and 0.07 eV at charges 0, ±1 and ±2 (about 9, 3 and 6% of the initial-state changes), though far-reaching forms have none. At ±3 and ±4, where few have one, the correction for the defect's images averages 0.4 eV (25%). No higher charge has one, so those are the least sure. ", "notes": ["With the defect in charge +6, the defect has rebonded, and left the site at which it was built; O201 lies 1.7 Å from its own site in the clean stack; N264 lies 1.5 Å from the site of O116, on which it was put; 43 bonds beyond the defect's own atoms have formed or broken, so the changes include a rearrangement of the stack. ", "With the defect in charge +2, a neighbouring N has moved into the vacant site; N265 lies 3.1 Å from the site of O104, on which it was put; 27 bonds beyond the defect's own atoms have formed or broken, so the changes include a rearrangement of the stack.", "With the defect in charge 0, 31 bonds beyond the defect's own atoms have formed or broken, so the changes include a rearrangement of the stack.", "No value is given where it wasn't run, as r²SCAN's hole had drawn electrons into an empty level. That is so in HSE06 for N264 in charge +6.", "No value is given where the hole pulls an empty level under the filled ones, and draws electrons into it, which sudden photoemission need not do. That is so in r²SCAN and PBEsol for N264 in charge +6 and O201 in charge +6.", "No value is given where a run didn't converge or gave no result. That is so in HSE06 for O201 in charge +6."], "conventions": "A shift is positive where the binding energy is higher, and counts from a layer's mean line in the clean stack: Ga 2p and O 1s from that of the amorphous InGaZn₄O₇ and O 1s from that of the amorphous HfO₂. A mean line is that of the layer's regular inner atoms, with their mean initial state and the mean screening of up to three of them. A shift's initial-state part is that of the core's Kohn–Sham level in the ground state, and its final-state part is the rest, which comes from how the hole is screened. Where both layers have an element, each atom's shift counts from the layer in which it lies. No shift between the two layers is given, since this model's interface dipole is probably far from a real stack's. Each binding energy is calculated as a difference from the same line in a gas, and put on an absolute scale by the measured N 1s at 405.56 eV in NH₃ (as given in Huang, J. Chem. Theory Comput., 20, 7990, 2024) and O 1s at 539.9 eV in H₂O (as given in Huang, J. Chem. Theory Comput., 20, 7990, 2024). A shift uses no measured value. The valence edge of amorphous InGaZn₄O₇ is its bulk's, at the layer's middle in the clean stack, in each functional's own bands, and a crystal's includes spin–orbit coupling. Its distance from this cell's last filled level is our DFT code's, with r²SCAN's for PBEsol. A measurement from the Fermi level is higher by that level's height over the edge. An IAO charge is an atom's charge in our DFT code's intrinsic atomic orbitals, in HSE06, without the hole. Atoms keep their numbers in the clean stack. A depth counts from the plane that divides two layers, which an interface's own atoms can lie on either side of. Interface 1 is amorphous InGaZn₄O₇ under amorphous HfO₂. Interface 2 is amorphous InGaZn₄O₇ over amorphous HfO₂. Added atoms follow the last. A change is an atom's binding energy with the defect, less its own in the clean stack. Places in Å count from the defect's centre, with z across the layers. In the model of the images the defect is three Gaussian charges of either sign, at that centre and 4 Å above and below it, which add up to its own and are fitted to the far atoms' levels.", "mean_lines_of_the_clean_stack": [{"line": "Ga 2p", "layer": "amorphous InGaZn₄O₇", "inner_atoms": 8, "of_which_a_hole_counts_in_the_mean": 3, "shift_eV": "the zero", "Ga 2p binding energy from the valence edge of amorphous InGaZn₄O₇, less that of gaseous GaCl₃ from the vacuum, eV": {"HSE06": -11.08, "r²SCAN": -10.32, "PBEsol": -10.09}, "standard_deviation_of_their_initial_state_shifts_in_PBEsol_eV": 0.18, "slope_of_the_layer's_initial_state_shifts_along_z_in_PBEsol_eV_per_nm": -0.12, "part of the line that is screening by the other layers, in the continuum model, eV": -0.01}, {"line": "O 1s", "layer": "amorphous InGaZn₄O₇", "inner_atoms": 44, "of_which_a_hole_counts_in_the_mean": 3, "shift_eV": "the zero", "O 1s binding energy from the valence edge of amorphous InGaZn₄O₇, eV": {"HSE06": 527.89, "r²SCAN": 528.72, "PBEsol": 529.04}, "standard_deviation_of_their_initial_state_shifts_in_PBEsol_eV": 0.29, "slope_of_the_layer's_initial_state_shifts_along_z_in_PBEsol_eV_per_nm": -0.12, "part of the line that is screening by the other layers, in the continuum model, eV": -0.01}, {"line": "O 1s", "layer": "amorphous HfO₂", "inner_atoms": 39, "of_which_a_hole_counts_in_the_mean": 3, "shift_eV": "the zero", "standard_deviation_of_their_initial_state_shifts_in_PBEsol_eV": 0.27, "slope_of_the_layer's_initial_state_shifts_along_z_in_PBEsol_eV_per_nm": 0.15, "part of the line that is screening by the other layers, in the continuum model, eV": 0.01}], "the_same_atoms_in_the_clean_stack": [{"atom": "Ga6", "place": "0.5 Å into the amorphous InGaZn₄O₇ from interface 1", "bonds_angstrom": {"O131": 1.835, "O142": 1.849, "O201": 1.855, "O104": 1.891}, "iao_charge": 0.95, "Ga 2p shift, eV": {"HSE06": -0.24, "r²SCAN": -0.2, "PBEsol": -0.18}, "parts_of_PBEsol's_shift_eV": {"initial_state": -0.17, "final_state": -0.01}}, {"atom": "O201", "place": "0.8 Å into the amorphous InGaZn₄O₇ from interface 1", "bonds_angstrom": {"Ga6": 1.855, "Zn31": 1.946, "Zn46": 2.001, "Hf145": 2.401}, "iao_charge": -1.09, "O 1s shift, eV": {"HSE06": 0.3, "r²SCAN": 0.3, "PBEsol": 0.32}, "parts_of_PBEsol's_shift_eV": {"initial_state": 0.06, "final_state": 0.26}}], "with_the_defect": [{"charge": "+6", "net_spin_moment_mu_B": 0, "Fermi levels at which our DFT code's HSE06 has it lowest of the charges that stayed at the defect, in eV over the valence edge of amorphous InGaZn₄O₇ where that layer comes nearest, in a gap of 2.47 eV": [0.0], "place": "1.3 Å into the amorphous InGaZn₄O₇ from interface 1", "new_bonds_angstrom": {"Ga4–O86": 2.25, "Ga6–O238": 1.81, "Ga6–O254": 2.21, "Ga6–N265": 1.83, "In14–O111": 2.49, "In22–O124": 2.28, "Zn24–O230": 2.06, "Zn28–O117": 2.17, "Zn29–O129": 2.08, "Zn33–O85": 2.23, "Zn33–O111": 2.3, "Zn33–N264": 2.19, "Zn35–N265": 2.05, "Zn46–O245": 2.0, "Zn50–N265": 2.0, "Zn53–O240": 2.06, "Zn62–N265": 1.99, "O77–Hf182": 2.53, "O80–Hf167": 2.26, "O94–Hf153": 2.53, "O131–Hf175": 2.14, "O133–Hf144": 2.25, "O139–Hf145": 2.58, "O139–Hf175": 2.21, "O141–Hf177": 2.82, "Hf158–O200": 2.36, "Hf172–O250": 2.26, "Hf174–O195": 2.04, "Hf174–O210": 2.25, "Hf176–O241": 2.2, "O190–N264": 1.2, "O201–N264": 1.27}, "broken_bonds_angstrom": {"Ga6–O201": 3.11, "Ga9–O241": 3.32, "In14–O190": 3.95, "In15–O111": 3.42, "In16–O261": 2.91, "In21–O240": 3.58, "Zn28–O230": 3.13, "Zn32–O190": 3.5, "Zn36–O190": 3.49, "Zn37–O210": 2.69, "Zn47–O124": 2.89, "O69–Hf147": 2.89, "O70–Hf153": 3.09, "O75–Hf165": 3.02, "O80–Hf159": 3.06, "O117–Hf182": 3.27, "O135–Hf166": 3.0, "O139–Hf172": 3.43, "Hf144–O200": 3.59, "Hf145–O201": 4.06, "Hf157–O250": 3.39, "Hf170–O238": 3.46, "Hf172–O251": 2.93, "Hf182–O192": 3.56}, "atoms_with_a_hole": [{"atom": "N264", "which": "added", "place": "1.5 Å into the amorphous InGaZn₄O₇ from interface 1", "bonds_angstrom": {"O190": 1.204, "O201": 1.275, "Zn33": 2.192}, "bond_angles_degrees": [115, 118, 123], "iao_charge": 0.27}, {"atom": "N265", "which": "added", "place": "1.9 Å into the amorphous InGaZn₄O₇ from interface 1", "bonds_angstrom": {"Ga6": 1.827, "Zn62": 1.992, "Zn50": 2.001, "Zn35": 2.048}, "iao_charge": -1.45, "N 1s binding energy from the valence edge of amorphous InGaZn₄O₇, eV": {"HSE06": 395.32, "r²SCAN": 396.04, "PBEsol": 396.46}}, {"atom": "Ga6", "which": "bonded to the added N", "place": "0.2 Å into the amorphous InGaZn₄O₇ from interface 1", "bonds_angstrom": {"O238": 1.812, "N265": 1.827, "O131": 1.92, "O254": 2.209}, "iao_charge": 0.83, "Ga 2p shift, eV": {"HSE06": 1.04, "r²SCAN": 0.98, "PBEsol": 0.96}, "parts_of_PBEsol's_shift_eV": {"initial_state": 1.45, "final_state": -0.49}, "change_eV": {"HSE06": 1.28, "r²SCAN": 1.19, "PBEsol": 1.14}, "parts_of_PBEsol's_change_eV": {"initial_state": 1.61, "final_state": -0.47}}, {"atom": "O201", "which": "bonded to the added N", "place": "1.2 Å into the amorphous InGaZn₄O₇ from interface 1", "bonds_angstrom": {"N264": 1.275, "Zn46": 2.043, "Zn31": 2.154}, "bond_angles_degrees": [104, 123, 132], "iao_charge": -0.55}], "near_atoms_angstrom": {"N264": [-1.14, 0.92, -0.17], "N265": [1.67, -0.64, -0.54], "O190": [-1.74, 0.38, 0.73], "Ga6": [1.58, 0.01, 1.16], "O201": [-0.54, 2.02, 0.09], "Zn62": [0.75, -2.3], "O111": [-1.54, -1.85], "Zn53": [-0.47, -2.76], "Zn33": [-1.66, 0.64, -2.28], "Zn31": [0.74, 2.31], "O238": [1.46, 1.48, 2.21], "O95": [0.31, -2.93], "O254": [-1.08, 2.9], "Zn35": [3.22, 0.51, -1.21], "Zn50": [2.35, -2.5, -0.85], "Zn46": [-1.1, 3.26], "O81": [-2.17, -1.23, 2.88], "O131": [3.08, -0.57, 2.21], "O97": [-3.44, -0.05, -1.8], "O261": [-1.79, 2.62, -2.56], "Hf174": [-3.24, 0.47, 2.52], "O220": [4.7, -0.24, 0.05]}, "PBEsol's initial-state changes of the near atoms' lines, with no hole, eV": {"O190 1s": 4.24, "Ga6 2p": 1.61, "O201 1s": 3.45, "Zn62 2p": 1.07, "O111 1s": 0.62, "Zn53 2p": 0.99, "Zn33 2p": 0.44, "Zn31 2p": 0.8, "O95 1s": 0.38, "O254 1s": 1.61, "Zn35 2p": 0.7, "Zn50 2p": 0.69, "Zn46 2p": 1.35, "O81 1s": 1.26, "O131 1s": 1.04, "O97 1s": 0.77, "O261 1s": 0.21, "Hf174 4f": 1.15, "O220 1s": 0.76}}, {"charge": "+2", "net_spin_moment_mu_B": 0, "place": "0.8 Å into the amorphous InGaZn₄O₇ from interface 1", "new_bonds_angstrom": {"Ga6–O238": 1.94, "Ga6–N265": 1.86, "Zn24–O78": 2.0, "Zn26–O136": 2.21, "Zn26–O256": 2.3, "Zn28–O92": 1.94, "Zn29–O122": 1.95, "Zn29–O129": 2.12, "Zn33–N264": 1.97, "Zn35–O68": 2.01, "Zn46–N264": 1.98, "Zn50–O111": 2.11, "Zn50–O217": 1.99, "Zn53–O190": 2.01, "Zn53–N265": 1.99, "Zn59–O92": 2.18, "Zn62–O98": 1.94, "Zn64–O97": 2.23, "O94–Hf153": 2.54, "Hf172–O250": 2.34, "Hf174–N264": 2.16, "Hf174–N265": 2.09, "Hf179–O198": 2.55, "N264–N265": 1.51}, "broken_bonds_angstrom": {"Zn24–O68": 3.02, "Zn25–O87": 2.7, "Zn26–O129": 3.1, "Zn28–O122": 3.32, "Zn32–O92": 3.44, "Zn50–O98": 2.67, "Zn53–O92": 3.87, "O70–Hf153": 3.06, "O119–Hf171": 3.07, "Hf161–O256": 2.84, "Hf169–O217": 2.9, "Hf172–O251": 3.18, "Hf182–O192": 3.07}, "atoms_with_a_hole": [{"atom": "N264", "which": "added", "place": "1.1 Å into the amorphous InGaZn₄O₇ from interface 1", "bonds_angstrom": {"N265": 1.507, "Zn33": 1.965, "Zn46": 1.983, "Hf174": 2.164}, "iao_charge": -1.02, "N 1s binding energy from the valence edge of amorphous InGaZn₄O₇, eV": {"HSE06": 395.34, "r²SCAN": 396.08, "PBEsol": 396.52}}, {"atom": "N265", "which": "added", "place": "0.5 Å into the amorphous InGaZn₄O₇ from interface 1", "bonds_angstrom": {"N264": 1.507, "Ga6": 1.864, "Zn53": 1.994, "Hf174": 2.086}, "iao_charge": -0.79, "N 1s binding energy from the valence edge of amorphous InGaZn₄O₇, eV": {"HSE06": 395.56, "r²SCAN": 396.3, "PBEsol": 396.71}}, {"atom": "Ga6", "which": "bonded to the added N", "place": "0.2 Å into the amorphous HfO₂ from interface 1", "bonds_angstrom": {"O131": 1.84, "O201": 1.864, "N265": 1.864, "O238": 1.937}, "iao_charge": 0.89, "Ga 2p shift, eV": {"HSE06": -0.06, "r²SCAN": -0.04, "PBEsol": -0.01}, "parts_of_PBEsol's_shift_eV": {"initial_state": 0.29, "final_state": -0.3}, "change_eV": {"HSE06": 0.18, "r²SCAN": 0.17, "PBEsol": 0.17}, "parts_of_PBEsol's_change_eV": {"initial_state": 0.46, "final_state": -0.29}}, {"atom": "O201", "which": "2.9 Å from the defect's centre", "place": "0.8 Å into the amorphous InGaZn₄O₇ from interface 1", "bonds_angstrom": {"Ga6": 1.864, "Zn31": 1.985, "Zn46": 2.112, "Hf145": 2.311}, "iao_charge": -1.07, "O 1s shift, eV": {"HSE06": 0.24, "r²SCAN": 0.23, "PBEsol": 0.24}, "parts_of_PBEsol's_shift_eV": {"initial_state": 0.1, "final_state": 0.14}, "change_eV": {"HSE06": -0.06, "r²SCAN": -0.08, "PBEsol": -0.07}, "parts_of_PBEsol's_change_eV": {"initial_state": 0.04, "final_state": -0.11}}], "near_atoms_angstrom": {"N265": [0.25, -0.2, 0.22], "N264": [-0.55, 0.93, -0.37], "Hf174": [-1.5, 0.0, 1.34], "Zn53": [-0.16, -1.95, -0.64], "Ga6": [1.88, 0.34, 0.94], "Zn33": [-0.42, 0.78, -2.32], "Zn46": [0.16, 2.73, 0.06], "O201": [2.11, 1.93, -0.02], "O190": [-2.15, -1.94, -0.39], "O245": [-1.17, 1.43, 2.61], "Zn36": [-3.06, 0.03, -1.19], "O97": [-1.92, -0.55, -2.69], "O217": [0.96, -3.21, 0.41], "O81": [-1.62, -1.72, 2.44], "O243": [-3.24, 0.78, 0.69], "O111": [-2.36, -2.37], "O238": [1.9, 1.34, 2.6], "O254": [1.17, -1.67, 2.83], "O131": [3.17, -0.74, 1.67], "O122": [-1.79, 3.52, -1.21], "Zn29": [-3.15, 2.79, -0.01]}, "PBEsol's initial-state changes of the near atoms' lines, with no hole, eV": {"Hf174 4f": 0.05, "Zn53 2p": 0.4, "Ga6 2p": 0.46, "Zn33 2p": 0.31, "Zn46 2p": 0.57, "O201 1s": 0.04, "O245 1s": 0.79, "Zn36 2p": 0.5, "O97 1s": 0.24, "O217 1s": 0.47, "O81 1s": 0.65, "O243 1s": 0.88, "O111 1s": 0.5, "O238 1s": 0.9, "O254 1s": 0.57, "O131 1s": 0.38, "O122 1s": -0.19, "Zn29 2p": 0.1}}, {"charge": "0", "net_spin_moment_mu_B": 0, "Fermi levels at which our DFT code's HSE06 has it lowest of the charges that stayed at the defect, in eV over the valence edge of amorphous InGaZn₄O₇ where that layer comes nearest, in a gap of 2.47 eV": [2.47], "place": "1.1 Å into the amorphous InGaZn₄O₇ from interface 1", "new_bonds_angstrom": {"Ga6–O238": 1.94, "Ga6–N265": 1.9, "In14–O111": 2.22, "In21–O137": 2.12, "Zn24–O230": 2.13, "Zn28–O92": 2.02, "Zn29–O122": 2.07, "Zn29–O129": 2.22, "Zn33–Zn62": 2.52, "Zn33–N264": 1.97, "Zn35–N265": 2.04, "Zn46–N264": 1.95, "Zn50–N265": 1.97, "Zn53–O240": 2.02, "Zn62–N264": 2.07, "Zn62–N265": 1.92, "O77–Hf182": 2.45, "O80–Hf167": 2.23, "O115–Hf177": 2.75, "O131–Hf175": 2.07, "O133–Hf144": 2.64, "Hf145–O192": 2.33, "Hf145–O256": 2.37, "Hf172–O250": 2.22, "Hf174–N264": 2.04}, "broken_bonds_angstrom": {"Ga9–O241": 3.45, "In14–O92": 2.54, "In15–O111": 3.59, "In21–O123": 3.06, "In21–O240": 3.71, "Zn28–O230": 3.21, "Zn36–O190": 2.88, "Zn62–O109": 3.87, "O70–Hf153": 3.05, "O80–Hf159": 2.95, "O131–Hf162": 3.83, "O135–Hf166": 2.85, "Hf145–O238": 3.55, "Hf172–O251": 3.26, "Hf182–O192": 3.64}, "atoms_with_a_hole": [{"atom": "N264", "which": "added", "place": "1.2 Å into the amorphous InGaZn₄O₇ from interface 1", "bonds_angstrom": {"Zn46": 1.95, "Zn33": 1.968, "Hf174": 2.037, "Zn62": 2.074}, "iao_charge": -1.49, "N 1s binding energy from the valence edge of amorphous InGaZn₄O₇, eV": {"HSE06": 393.77, "r²SCAN": 394.53, "PBEsol": 395.03}}, {"atom": "N265", "which": "added", "place": "1.5 Å into the amorphous InGaZn₄O₇ from interface 1", "bonds_angstrom": {"Ga6": 1.902, "Zn62": 1.921, "Zn50": 1.966, "Zn35": 2.044}, "iao_charge": -1.52, "N 1s binding energy from the valence edge of amorphous InGaZn₄O₇, eV": {"HSE06": 394.0, "r²SCAN": 394.79, "PBEsol": 395.31}}, {"atom": "Ga6", "which": "bonded to the added N", "place": "at interface 1", "bonds_angstrom": {"O131": 1.878, "O201": 1.891, "N265": 1.902, "O238": 1.943}, "iao_charge": 0.82, "Ga 2p shift, eV": {"HSE06": -0.59, "r²SCAN": -0.52, "PBEsol": -0.45}, "parts_of_PBEsol's_shift_eV": {"initial_state": -0.19, "final_state": -0.26}, "change_eV": {"HSE06": -0.35, "r²SCAN": -0.32, "PBEsol": -0.27}, "parts_of_PBEsol's_change_eV": {"initial_state": -0.02, "final_state": -0.25}}, {"atom": "O201", "which": "2.8 Å from the defect's centre", "place": "0.6 Å into the amorphous InGaZn₄O₇ from interface 1", "bonds_angstrom": {"Ga6": 1.891, "Zn46": 2.001, "Zn31": 2.023, "Hf145": 2.324}, "iao_charge": -1.08, "O 1s shift, eV": {"HSE06": -0.5, "r²SCAN": -0.46, "PBEsol": -0.39}, "parts_of_PBEsol's_shift_eV": {"initial_state": -0.51, "final_state": 0.12}, "change_eV": {"HSE06": -0.8, "r²SCAN": -0.77, "PBEsol": -0.71}, "parts_of_PBEsol's_change_eV": {"initial_state": -0.57, "final_state": -0.14}}], "near_atoms_angstrom": {"Zn62": [-0.04, -0.24, -1.14], "N264": [-1.25, 1.04, -0.05], "N265": [1.73, -0.5, -0.44], "Ga6": [1.53, 0.53, 1.15], "O111": [-1.74, -1.76], "Zn46": [2.6, 0.79], "O201": [1.51, 2.29, 0.47], "Hf174": [-2.47, 0.18, 1.33], "O238": [0.49, 0.86, 2.76], "Zn33": [-1.77, 1.42, -1.91], "O95": [0.17, 1.14, -2.74], "Zn31": [1.27, 2.26, -1.54], "Zn53": [-0.54, -3.15, -0.61], "Zn50": [2.28, -2.28, -1.05], "O81": [-1.93, -1.47, 2.56], "Zn35": [3.23, 0.45, -1.44], "O190": [-3.41, -1.46, 0.33], "O245": [-2.11, 1.63, 2.78], "O97": [-3.29, 0.15, -2.21], "O243": [-4.18, 1.14, 0.88], "O220": [4.73, -0.2, -0.28]}, "PBEsol's initial-state changes of the near atoms' lines, with no hole, eV": {"Zn62 2p": 0.11, "Ga6 2p": -0.02, "O111 1s": 0.25, "Zn46 2p": 0.09, "O201 1s": -0.57, "Hf174 4f": -0.15, "O238 1s": -0.06, "Zn33 2p": 0.05, "O95 1s": -0.68, "Zn31 2p": -0.11, "Zn53 2p": 0.41, "Zn50 2p": -0.18, "O81 1s": 0.03, "Zn35 2p": -0.1, "O190 1s": 0.13, "O245 1s": 0.03, "O97 1s": -0.13, "O243 1s": 0.01, "O220 1s": -0.21}}], "agreement_of_the_functionals_on_the_changes": {"margin": 0.1, "all methods": {"on_each_atom's_sign": {"agree": 4, "disagree": 0, "too_close_to_tell": 1}, "on_each_pair's_order": {"agree": 10, "disagree": 0}}, "r²SCAN against HSE06": {"on_each_atom's_sign": {"agree": 4, "disagree": 0, "too_close_to_tell": 1}, "on_each_pair's_order": {"agree": 10, "disagree": 0}, "mean_difference": -0.012, "mean_absolute_difference_as_percent_of_the_mean_size": 6.7, "mean_absolute_difference_in_changes_between_atoms_as_percent_of_their_mean_size": 6.2}, "PBEsol against HSE06": {"on_each_atom's_sign": {"agree": 4, "disagree": 0, "too_close_to_tell": 1}, "on_each_pair's_order": {"agree": 10, "disagree": 0}, "mean_difference": 0.002, "mean_absolute_difference_as_percent_of_the_mean_size": 12.4, "mean_absolute_difference_in_changes_between_atoms_as_percent_of_their_mean_size": 11.7}}, "median minutes for one hole on 32 CPUs, with each functional starting from the last one's orbitals": {"PBEsol": 7.8, "r²SCAN": 8.0, "HSE06": 75.1}, "run_times": ["single points of the ground state in VASP, in PBEsol, then r²SCAN, then HSE06, 4 runs (262 to 263 atoms): 6,777 to 9,635 s each on 32 vCPUs (AMD EPYC).", "single points with a core hole in VASP, in PBEsol, then r²SCAN, then HSE06, 22 runs (262 to 263 atoms): 3,992 to 24,812 s each on 32 vCPUs (AMD EPYC, Intel Xeon).", "single points with a core hole in VASP, in PBEsol, then r²SCAN, 2 runs (262 atoms): 2,419 to 3,236 s each on 32 vCPUs (Intel Xeon)."]}